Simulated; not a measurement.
{"fragment": "NO", "formula": "NO", "covered_by": "CH2CHCH2*, 3 in the cell, or 3.0 a nm²", "face": "Rh(111)", "about": "Part of a network of reactions for the thermal atomic layer deposition of Rh on itself. The slab was cut from the crystal at rev-vdW-DF2's lattice (a = 3.811 Å), and is 6.6 Å thick, with its lowest 50% of atoms held. In rev-vdW-DF2's tests of this slab with Cl, CO and an adatom, a finer k-mesh than the energies' moved an energy of adsorption by up to 0.01 eV (0.6%), a wider cell (where the site was the same) by 0.04 eV (2.1%), and more held layers by 0.06 eV (3.0%), where the percentages are of those energies' mean size. The clean slab has no moment in rev-vdW-DF2, but r²SCAN+rVV10 has a magnetic state that is 3 meV an atom lower, which isn't used.", "method": "Plane-wave PAW DFT in our DFT code. rev-vdW-DF2 made the structures and vibrations, from starts that learned potentials proposed, and r²SCAN+rVV10, optB88-vdW and RPBE are single points on those structures. optB88-vdW is close kin to rev-vdW-DF2, so their agreement shows little. RPBE has no dispersion, so it binds large fragments too weakly, to the slab and to each other. A star marks what is adsorbed. Energies are electronic, with no zero-point energy unless they say so. PET-MAD ran with D3 dispersion. The slab is Rh64, with its lowest 32 atoms held, in a cell of 1.01 nm² by 22.5 Å, with a dipole correction. Its k-mesh is 2×2 shifted for structures and 3×3 shifted for energies, which are extrapolated from a Gaussian smearing of 0.2 eV. Each energy had a search for lower electronic states. rev-vdW-DF2's also tested for a magnet, and the other methods have spin only where it found one. In a bond or a structure the slab's atoms are marked (s) and the layer's (l), and z is from the slab's highest atom under the layer alone. Atoms count as bonded within 1.22 times the sum of their covalent radii plus 0.1 Å, and hollows of different stacking aren't told apart. Wavenumbers are with the slab held still, so by the reduced mass the stretch of a bond to one of its atoms is too low, by up to about half where that atom is much the lighter. The layer is held still too, so the stretch of a heavy atom's bond to one of its light atoms can be several times too low. The layer's copies are spectators, and whatever the equation names is added to them. Every structure has that same count, which stay whole on the slab but are arranged anew, and its energy is taken against the layer alone, as its own search arranged it, which needn't be the lowest way. What is added can squeeze the spectators into the rest of a small cell, which can cost more than on a wide face at this coverage. Only a metal atom that is added, bare or in a complex, may bond to spectators, and not if one of its ligands is their like. Any other bond to one counts as another species, and so as another step. Whether such a layer would form, or last at a process's temperature, isn't tested here.", "the_layer_alone_in_rev-vdW-DF2": {"copies_by_their_bonds": {"C to 1 Rh (×3)": 3}}, "known_errors": ["Against 9 binding energies of H, O and small molecules on Ru, Rh and Ir, derived from measurements, the mean absolute error was 0.33 eV (29% of the mean size) in rev-vdW-DF2, 0.49 (43%) in r²SCAN+rVV10, 0.33 (29%) in optB88-vdW and 0.29 (25%) in RPBE. In rev-vdW-DF2, all of them were too strong. RPBE's error is mostly that of NH₃ and two alkanes, which it binds too weakly or not at all. In rev-vdW-DF2, 7 differences between them of over 0.2 eV (0.61 on average) were 25% off, and 100% had the right sign. So rev-vdW-DF2 missed our pass mark (0.2 eV and 25%, with differences under 50% off and 85% right in sign). Trends between faces are barely tested. No measured case had a halogen, a precursor or a large ligand, or was on Mo or a compound.", "That check is of clean faces. Among spectators only two values were checked, water's binding among O on Ru and CO's barrier to burning among O on Rh (with 0.44 of a layer, against the measured 0.5), and the mean absolute error was 0.18 eV (20% of the mean size) in rev-vdW-DF2, 0.33 (37%) in r²SCAN+rVV10, 0.18 (21%) in optB88-vdW and 0.27 (30%) in RPBE. These are too few for a pass.", "A lower arrangement may exist. A fragment that is no step's reactant has seldom had such a start.", "Of 161 random states and tops on covered faces, a search twice as long from another seed found one lower by over 0.1 eV for 29 (18%), by 1.12 eV at most, and only a higher one for 25. It found one for 1 of the 2 that had none.", "In 14 random cases with no spin in the narrower cells, VASP's r²SCAN+rVV10 gave the saddles' heights over their two ends within 0.008 eV of this program's on average (1.0% of their mean size), and 0.04 eV at worst."], "search": "The learned potential PET-MAD relaxed 72 starts, and then 32 changes to the lowest. Some were set aside, as it bonded to a spectator (1 start). Another learned potential relaxed the lowest again. DFT relaxed 3 of the proposed structures.", "reaction": "NO(g) → NO*", "its_energy_eV": {"covered": {"rev-vdW-DF2": -2.76, "r²SCAN+rVV10": -2.85, "optB88-vdW": -2.68, "RPBE": -1.84, "range": "1.01 eV, 40% of their mean size (0.17 eV without RPBE)", "signs": "agree"}, "clean": {"rev-vdW-DF2": -2.68, "r²SCAN+rVV10": -2.76, "optB88-vdW": -2.6, "RPBE": -2.01}}, "rise_from_the_clean_face_eV": {"rev-vdW-DF2": -0.08, "r²SCAN+rVV10": -0.09, "optB88-vdW": -0.08, "RPBE": 0.17, "range": "0.26 eV, 248% of their mean size (0.01 eV without RPBE)", "signs": "differ, but only by RPBE's"}, "in_rev-vdW-DF2": {"bonded": "N to 3 Rh", "bonded_on_the_clean_face": "N to 3 Rh", "bonds_to_the_slab_Å": {"N1–Rh(s)": [2.01, 2.01, 2.01]}, "own_bonds_Å": {"N1–O2": 1.23}, "bader_charge_e": -0.58, "bader_charges_e": {"N1": -0.13, "O2": -0.45}, "work_function_eV": {"the_layer_alone": 4.13, "with_it": 4.45}, "wavenumbers_cm-1": "156 159 344 424 433 1412", "to_the_nearest_spectators_Å": ["O2–H(l) 3.00", "O2–H(l) 3.07", "O2–H(l) 3.38"], "structure_Å": "N1 0.00 0.00 1.12; O2 -0.04 0.01 2.34; Rh(s) -1.36 -0.80 -0.13; Rh(s) 0.03 1.58 -0.13; Rh(s) 1.39 -0.79 -0.10; H(l) -2.97 -0.59 2.49; H(l) -2.05 2.32 2.17; H(l) -2.25 -2.55 2.44"}, "run_times": ["a search for a fragment's layers with the learned potential PET-MAD (136 atoms): 3,012 s on 16 vCPUs (AMD EPYC).", "anneals by molecular dynamics, and relaxations with a learned potential, and not DFT (88 atoms): 107 s on one shared H100.", "relaxations with a learned potential, and not DFT, 2 runs (88 to 90 atoms): 1 to 2 s each on one shared H100.", "rev-vdW-DF2 relaxation of a slab in our DFT code, 8 runs (88 to 90 atoms): 62 to 111 s each on 16 vCPUs (AMD EPYC).", "rev-vdW-DF2 single point on a slab in our DFT code, with a search for lower electronic states, 4 runs (88 to 90 atoms): 24 to 573 s each on 16 vCPUs (AMD EPYC).", "a search for a fragment's poses with the learned potential PET-MAD (66 atoms): 104 s on 16 vCPUs (AMD EPYC).", "a search for a fragment's poses among spectators with the learned potential PET-MAD (90 atoms): 386 s on 16 vCPUs (Intel Xeon).", "r²SCAN+rVV10 single point on a slab in our DFT code, with a search for lower electronic states, 2 runs (88 to 90 atoms): 127 to 224 s each on 16 vCPUs (AMD EPYC).", "optB88-vdW single point on a slab in our DFT code, with a search for lower electronic states, 2 runs (88 to 90 atoms): 69 to 74 s each on 16 vCPUs (AMD EPYC).", "RPBE single point on a slab in our DFT code, with a search for lower electronic states, 2 runs (88 to 90 atoms): 41 to 113 s each on 16 vCPUs (AMD EPYC, Intel Xeon).", "rev-vdW-DF2 force constants of an adsorbate by finite differences in our DFT code (90 atoms): 613 s on 16 vCPUs (Intel Xeon)."]}